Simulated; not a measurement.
{"formula": "Ba2FeUO6", "space_group": "Fm-3m", "property": "electric field gradients and quadrupole couplings", "method": {"name": "r²SCAN+U (U = 2.5 eV on Fe and 1 eV on uranium)", "program": "dft", "known_error": "In our tests on 74 crystals, none a known magnet or with a U, 83 quadrupole couplings lay typically 10% from the measured ones, but small ones can be far off, and in four salts with nearly degenerate d orbitals Fe's Mössbauer splittings were mostly 1.6 to 3 times too large."}, "notes": ["The gradients are for atoms at rest. Vzz is the tensor's principal value of largest size. A coupling is the size of eQVzz/h, for the isotope's tabulated quadrupole moment Q (Stone, IAEA, INDC(NDS)-0833, 2021).", "Spin–orbit coupling is left out, which can move the gradients at and beside U. In our tests it moved some heavy elements' by next to nothing, and Bi's in Bi₂Se₃ by over half.", "The gradients are those of the magnetic state, whose order, uneven filling of the orbitals or slight distortion can give a site a gradient or an asymmetry that the structure's symmetry forbids. Where it makes a site's atoms differ, the largest is given. An NQR line leaves out the hyperfine field of that order, which would split it.", "The remaining notes are on the crystal's structure and ground state.", "The ground state's moments on uranium are the spins alone, without the orbital moments that spin–orbit coupling brings. The real moments on uranium, and their order, may be quite different, or they may vanish.", "In our tests on oxides, the gap in r²SCAN with a U missed measured ones by 0.5 eV on average, and was about as often too wide as too narrow.", "With spin–orbit coupling a gap in r²SCAN+U is usually too narrow, so it needn't be nearer the real one than the gap without.", "r²SCAN+U can choose the wrong magnetic order, or give one to a crystal that really has none."], "caution": "The crystal's structure or ground state is in some doubt; see the notes after the results.", "values": {"sites": {"Ba": {"Vzz_1e21_V_per_m2": 0.0}, "Fe": {"Vzz_1e21_V_per_m2": 0.0}, "U": {"Vzz_1e21_V_per_m2": 0.0}, "O": {"Vzz_1e21_V_per_m2": 2.34, "asymmetry": 0.0, "Vzz_axis": "along ⟨100⟩ (along its bonds to Fe and U)", "isotope": "17O", "quadrupole_coupling_size_MHz": 1.45, "highest_NQR_line_MHz": 0.435}}}, "structure": {"cell": {"a": 8.382}, "sites": [["Ba", "8c", 0.25, 0.25, 0.25], ["Fe", "4a", 0, 0, 0], ["U", "4b", 0.5, 0.5, 0.5], ["O", "24e", 0.2438, 0, 0]], "relaxed_in": "r²SCAN+U (U = 2.5 eV on Fe and 1 eV on uranium)", "starting_structure": "a measured one from the Crystallography Open Database"}, "ground_state": {"method": "r²SCAN+U", "program": "dft", "energy_above_hull_meV_per_atom": 0, "magnetic_order": "ferromagnetic"}, "notes_on_the_results": {"notes": ["Among the atoms of O, Vzz lies along 3 different directions.", "By Löwdin's projections, O's p orbital along the axis of Vzz holds 1.60 electrons, and the two across it 1.67 each on average. These counts move charge from anions to cations, so they compare only between sites with like neighbours, and to about 0.03 electron. In our tests an imbalance of under 0.2 electron followed the gradient poorly.", "The remaining notes are on the crystal's structure and ground state.", "The electrons with a U may settle in several states, and this is the lowest that a search found in this cell."]}, "run_times": {"this_property": ["r²SCAN+U single point with electric field gradients (10 atoms, 7×7×7 k-mesh, spin-polarised): 23 s on 4 vCPUs (AMD EPYC).", "r²SCAN+U single point (10 atoms, 7×7×7 k-mesh, spin-polarised): 15 s on 4 vCPUs (AMD EPYC).", "Together these used 2.5 vCPU-minutes."]}}